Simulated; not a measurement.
{"formula": "AsPS3", "space_group": "Ima2", "property": "phonon spectrum", "method": {"name": "harmonic phonons by finite displacements in r²SCAN+rVV10", "program": "Our DFT code for the forces and phonopy 4.13 for the interpolation, with our own scripts for the force constants and sums", "known_error": "In our tests of r²SCAN, 11 of 136 crystals with a measured structure had an imaginary mode, and in 7 crystals whose lowest mode was at 20i to 73i cm⁻¹, VASP's lay within 9 cm⁻¹ of it."}, "notes": ["The force constants are from frozen waves at 5 distinct wavevectors, on a superlattice that is at least 12 Å across.", "The LO–TO splitting is from Born charges and ε∞ found by perturbation theory in our DFT code with r²SCAN.", "The optical frequencies at Γ are without the shift of the longitudinal modes.", "The zone's boundary is listed only where a wave doubles the cell.", "The dispersion's lines are in the reciprocal axes of the conventional cell, and run from Γ up to the wave that doubles the primitive cell. A point with * is interpolated, which is least sure for the lowest branches, and can make a real mode imaginary. At ζ = 0 the longitudinal modes have their shift for that direction.", "A negative frequency is an imaginary one.", "Wavevectors q are in the reciprocal axes of the conventional cell.", "The remaining notes are on the crystal's structure and ground state.", "The gap in r²SCAN+rVV10 is typically 20 to 30% too narrow, by our tests."], "caution": "Some of these results are doubtful; see the notes after them.", "values": {"has_imaginary_modes": true, "most_imaginary_frequency_cm-1": -37, "most_imaginary_at": "q = (0, 0, 1)", "highest_frequency_cm-1": 688, "optical_frequencies_at_gamma_cm-1": [39, 74, 74, 80, 106, 107, 115, 129, 141, 174, 176, 192, 205, 224, 239, 303, 309, 334, 341, 381, 388, 474, 481, 483, 494, 662, 675], "highest_longitudinal_frequency_at_gamma_cm-1": 688, "frequencies_at_zone_boundary_cm-1": {"q = (0, 0, 1)": [-37, -17, 25, 53, 58, 76, 79, 111, 111, 116, 136, 146, 171, 175, 191, 207, 217, 242, 308, 309, 334, 341, 379, 389, 474, 480, 486, 495, 661, 686], "q = (0, 1/2, 1/2)": [-12, 22, 32, 65, 70, 80, 81, 108, 111, 116, 132, 154, 161, 164, 184, 220, 220, 242, 304, 309, 334, 341, 381, 387, 475, 480, 481, 500, 672, 677], "q = (1/2, 1/2, 0)": [28, 46, 50, 63, 69, 72, 95, 97, 122, 127, 156, 157, 167, 172, 200, 202, 245, 251, 293, 296, 359, 359, 368, 368, 456, 457, 494, 495, 663, 668], "q = (1/2, 0, 1/2)": [30, 30, 51, 51, 59, 59, 90, 90, 126, 126, 162, 162, 183, 183, 190, 190, 248, 248, 295, 295, 359, 359, 369, 369, 458, 458, 495, 495, 664, 664]}, "dispersion_cm-1": {"(ζ, 0, 0)": {"ζ = 0": [0, 0, 0, 39, 74, 80, 84, 106, 107, 115, 129, 144, 174, 176, 192, 205, 224, 240, 303, 309, 341, 352, 381, 388, 481, 483, 494, 499, 662, 675], "ζ = 1/2*": [19, 35, 48, 53, 57, 63, 89, 91, 125, 126, 160, 164, 183, 183, 188, 191, 246, 249, 293, 296, 358, 359, 368, 369, 458, 459, 495, 496, 662, 666], "ζ = 1": [-37, -17, 25, 53, 58, 76, 79, 111, 111, 116, 136, 146, 171, 175, 191, 207, 217, 242, 308, 309, 334, 341, 379, 389, 474, 480, 486, 495, 661, 686]}, "(0, ζ, 0)": {"ζ = 0": [0, 0, 0, 40, 74, 74, 80, 106, 113, 115, 130, 141, 174, 176, 192, 210, 224, 239, 303, 309, 334, 341, 381, 388, 474, 481, 483, 498, 668, 675], "ζ = 1/2*": [-15, -3, 40, 66, 69, 79, 82, 108, 110, 116, 131, 154, 161, 164, 184, 220, 220, 243, 304, 309, 334, 341, 381, 387, 475, 480, 481, 500, 670, 678], "ζ = 1": [-37, -17, 25, 53, 58, 76, 79, 111, 111, 116, 136, 146, 171, 175, 191, 207, 217, 242, 308, 309, 334, 341, 379, 389, 474, 480, 486, 495, 661, 686]}, "(0, 0, ζ)": {"ζ = 0": [0, 0, 0, 39, 74, 74, 80, 106, 107, 115, 129, 141, 174, 176, 192, 205, 224, 239, 303, 309, 334, 341, 381, 388, 474, 481, 483, 494, 662, 688], "ζ = 1/2*": [-19, 12, 14, 36, 67, 75, 80, 109, 109, 116, 133, 144, 173, 176, 192, 206, 220, 240, 305, 309, 334, 341, 380, 388, 474, 481, 484, 495, 662, 687], "ζ = 1": [-37, -17, 25, 53, 58, 76, 79, 111, 111, 116, 136, 146, 171, 175, 191, 207, 217, 242, 308, 309, 334, 341, 379, 389, 474, 480, 486, 495, 661, 686]}}, "density_of_states": {"bin_width_cm-1": 40, "percent_of_modes": [6, 12, 11, 9, 11, 5, 4, 7, 7, 7, 0, 6, 7, 0, 0, 0, 6, 0], "percent_imaginary": 1.3}, "mean_frequency_cm-1": null, "zero_point_energy_meV_per_atom": null, "vibrational_entropy_J_per_K_mol_atoms": null, "isochoric_heat_capacity_J_per_K_mol_atoms": null}, "structure": {"cell": {"a": 6.319, "b": 7.033, "c": 12.229}, "sites": [["As", "4b", 0.25, 0.1797, 0], ["P", "4b", 0.25, 0.6672, 0.4755], ["S", "4b", 0.25, 0.7817, 0.6202], ["S", "8c", -0.0005, 0.7413, 0.3709]], "relaxed_in": "r²SCAN+rVV10", "starting_structure": "a calculated one from the Alexandria database"}, "ground_state": {"method": "r²SCAN+rVV10", "program": "our DFT code", "energy_above_hull_meV_per_atom": 103, "magnetic_order": "none"}, "notes_on_the_results": {"notes": ["There are imaginary modes at 2 of the 5 wavevectors that were calculated. The lowest calculated mode is 37i cm⁻¹ at the zone-boundary point q = (0, 0, 1). It has 75% of its kinetic energy on S and 19% on As. S moves furthest. So the crystal would distort at 0 K, unless zero-point motion prevents it. Heat can make such a structure stable, which harmonic phonons can't show.", "The sums over the modes don't count as values, since they need every mode to be real. With every imaginary mode, which is 1.3% of all, taken as a real one of the same size, the sums over the zone give a mean frequency of 251 cm⁻¹, a zero-point energy of 46.8 meV per atom, and at 298 K an entropy of 30.8 and a heat capacity of 21.3 J/(K·mol of atoms). The lowest gap in the spectrum runs from 252 to 293 cm⁻¹."]}, "run_times": {"this_property": ["Our DFT code, r²SCAN+rVV10 single point (10 atoms, 128 k-points): 31 s on 4 vCPUs (Intel Xeon).", "Our DFT code, r²SCAN+rVV10 single point, 75 runs: from 8 s (10 atoms, 128 k-points) to 63 s (20 atoms, 64 k-points) on 16 vCPUs, summing to 22 min.", "Our DFT code, r²SCAN DFPT permittivity and Born charges with their ground state (10 atoms, 72 k-points, further k-points of its own for the field's response): 27 s on 16 vCPUs (Intel Xeon).", "phonopy, phonon spectrum and thermal properties from given force constants (10 atoms): 2 s on 4 vCPUs (AMD EPYC).", "phonopy, phonon density of states from given force constants (10 atoms): 2 s on 4 vCPUs (AMD EPYC).", "phonopy, phonon dispersion from given force constants (10 atoms): 1 s on 4 vCPUs (AMD EPYC).", "Together these used 6.0 vCPU-hours."]}}